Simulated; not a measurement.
{"formula": "ErCo3B2", "space_group": "P6/mmm", "property": "electron–phonon coupling and superconductivity", "method": {"name": "An attempt at harmonic phonons and their coupling to the electrons by linear response in r²SCAN, without spin–orbit coupling, and then at the isotropic Eliashberg equations, with an assumed μ* of 0.13, the conventional value (arXiv:cond-mat/9604124), which we take at the phonons' root mean square energy", "program": "our DFT code", "known_error": "In our tests on 39 superconductors it gave 0.3 to 5.5 times the measured transition temperature, and typically 1.3 times, on 20 its λ was typically 1.5 times the value inferred from experiment, and a few metals that hardly superconduct, or don't, got transitions of up to 12 K, but no crystal in those tests has 4f moments."}, "notes": ["With an eighth of the points on the mesh for the Fermi surface, λ comes out within 1%. The full mesh's density of states is within 3% of the converged one. The phonons' own mesh wasn't refined. At q = (0.5, 0, 0) and q = (0.5, 0, 0.5) in the reciprocal axes of the cell that is given, where a distortion would double the primitive cell, the phonons are merely interpolated, so an instability there could be missed.", "The 4f moments of Er, which would break the pairs and could remove any transition, are left out.", "The remaining notes are on the crystal's structure and ground state.", "Er is calculated as trivalent, with its 4f electrons held in the core, so their moment and levels are left out. Its PAW file is pslibrary's, regenerated with an added f projector that was set by agreement with VASP.", "r²SCAN puts the magnetic metals Cr, Fe and Co too low in energy beside many of their compounds, so one that has been made can seem unstable, most of all where that element is among its competing phases.", "r²SCAN can give a metal moments that are too large, or that the real one lacks, and can choose the wrong order."], "caution": "Some of these results are doubtful; see the notes after them.", "values": {"electron_phonon_coupling_lambda": null, "superconducting_temperature_without_4f_moments_K": null}, "structure": {"cell": {"a": 4.997, "c": 2.929}, "sites": [["Er", "1a", 0, 0, 0], ["Co", "3g", 0.5, 0, 0.5], ["B", "2c", "1/3", "2/3", 0]], "relaxed_in": "r²SCAN", "starting_structure": "a measured one from the Crystallography Open Database"}, "ground_state": {"method": "r²SCAN", "program": "our DFT code", "energy_above_hull_meV_per_atom": 13, "magnetic_order_without_4f_moments": "ferrimagnetic", "kind_of_order_is_decided_in_this_method": false}, "notes_on_the_results": {"notes": ["No value is given. The ground state has moments, which a run in PBEsol didn't keep, and this calculation is of the crystal without them.", "The run's numbers follow all the same. They may be far off.", "Our DFT code relaxed the crystal again in r²SCAN, where its volume is 0.6% smaller. Linear response gave its harmonic phonons and their coupling to the electrons, on a mesh that stands for a supercell 12 Å wide. The electrons' smearing of 0.4 eV, with which the phonons were calculated, can hide a weak charge-density wave. For the sums over the Fermi surface, the phonons and their coupling were interpolated onto a much denser mesh.", "Coupling: λ = 0.32, with 0.50 states per eV per atom at r²SCAN's Fermi level. The phonons that couple have a logarithmic mean of 26.3 meV and a root mean square of 36.8 meV, so λ⟨ω²⟩ = 435 meV². That product goes inversely as the mass of the atoms that move, so it weighs light atoms most, and compares the strength of scattering only between crystals of like masses. The highest phonon is 82.5 meV.", "Phonons under 24.4 meV give half of λ. By wavevector, the 33% of the zone that couples most strongly gives half. The three lowest of the 18 branches give 23%. By the atoms that move, Er gives 0.06, Co gives 0.17 and B gives 0.08.", "Transition: the isotropic Eliashberg equations give none down to 0.1 K with an assumed repulsion of μ* = 0.13, and 0.23 K with 0.10. The anisotropic equations, which let the gap vary over the Fermi surface as it can in a clean crystal, and follow the density of states away from the Fermi level, give 0.17 K.", "The coupling makes the electrons 1 + λ = 1.32 times as heavy, and with that their heat capacity over the temperature is γ = 9.42 mJ/(mol K²) per formula unit. The bands alone give a plasma energy of E = 4.4 eV and a Fermi speed of v = 0.39 × 10⁶ m/s, in the mean over directions. With no isotropic transition, no gap, penetration depth or coherence length is given."]}, "run_times": {"this_property": ["Our DFT code, r²SCAN single point, 2 runs (6 atoms): 5 s (200 k-points) and 12 s (1,700 k-points) on 4 vCPUs (Intel Xeon).", "Our DFT code, r²SCAN relaxation (6 atoms, 832 k-points, 6 steps): 21 s on 4 vCPUs (Intel Xeon).", "Our DFT code, r²SCAN DFPT electron–phonon coupling with its ground state, Boltzmann resistivity and Eliashberg equations (6 atoms, 972 k-points, 36-point q-mesh, 18,432-point fine k- and q-mesh): 5.7 min on 60 vCPUs (Intel Xeon).", "Together these used 5.8 vCPU-hours."]}}